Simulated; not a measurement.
{"material": "amorphous SiO₂/largely crystalline HfO₂ with an oxide layer of 50% Ag and 50% Mg", "family": "dipole layers between amorphous silica and largely crystalline hafnia", "design": {"dopant": "Mg", "codopant": "Ag", "share": 50}, "added_cations_1e14_per_cm2": {"Ag": 3.63, "Mg": 3.63}, "method": "Learned potentials made this structure. NEP89 quenched the two films, and PET-MAD relaxed them, and then, with every mass set to 25 u, melted the middle of the stack at 5000 K, held it at 3200 K for 4.5 ps, cooled it to 1400 K in 9 ps and then to 100 K, and relaxed it. r²SCAN at 500 eV (PAW, Γ point, dipole correction) then relaxed it for up to 12 steps, towards 0.12 eV/Å. Atoms tagged 0 stayed where the potentials put them, and those tagged 2 moved as one body. The undoped stacks' and crystalline oxides' values were calculated beforehand in the DFT code, with the same PAW files. A threshold shift is the vacuum step of a blank, which is the same stack with a layer of HfO₂, less this stack's.", "check_against_measurements": "This method missed its check: for six elements, differences between mean shifts were 0.32 V off, where 0.25 was allowed and predicting no change gives 0.44. That supports a large change's direction, and not its size. The other quantities are unchecked. No measured shift was compared for Ag.", "limits": "There is no silicon channel, gate metal or fixed charge, and the layer was put at the interface by hand. The potentials have no explicit long-range electrostatics. PET-MAD's energies favour large dipoles more than r²SCAN's do, so it probably exaggerates differences between layers. The slab's free faces can set its gap. The melt's height is fixed by an assumed volume for each oxide, which the added thickness mostly repeats.", "note": "This is one small glass. Its step scatters from glass to glass by 0.6 to 1.2 V, depending on the layer, so only the mean of many is a prediction. A state's shares are as the DFT code divides it among the atoms, and another division would give other shares.", "zero_of_the_shifts": "The blank only adds HfO₂ to HfO₂, which should shift nothing, yet its vacuum step lies 0.26 ± 0.05 V from that of the stack with no layer, for an unknown cause. So the zero of these shifts is unsure by about that much, and those from the blank were mostly more negative than the measured ones.", "threshold_shift_of_all_cells_V": {"mean": -0.776, "standard_error": 0.081, "cells": 123, "mean_from_the_stack_with_no_layer": -0.506}, "r2SCAN": {"vacuum_step_hafnia_less_silica_eV": -0.852, "slab_gap_eV": 2.939, "highest_filled_state_shares": {"Si": 0.01, "O": 0.49, "Hf": 0.02, "Mg": 0.0, "Ag": 0.48}, "lowest_empty_state_shares": {"Si": 0.01, "O": 0.44, "Hf": 0.09, "Mg": 0.03, "Ag": 0.43}, "threshold_shift_V": -0.54, "largest_force_left_eV_per_angstrom": 0.071, "dopants": {"Ag": {"effective_coordination_number": 2.35, "oxygen_bond_angstrom": 2.196, "share_of_its_oxygens_on_Si": 0.14, "share_of_its_oxygens_on_Hf": 0.86}, "Mg": {"effective_coordination_number": 4.08, "oxygen_bond_angstrom": 2.041, "share_of_its_oxygens_on_Si": 0.41, "share_of_its_oxygens_on_Hf": 0.71}}, "Si_O_Si_bridges": 45, "oxygens_on_one_Si": 6, "O_O_bonds": 0}, "structure_from_the_learned_potentials": {"cell_angstrom": [10.5, 10.5, 28.0], "elements": "Si O O O O O O O O O Si Si O Si O O O O O Si O O Si Si Si O O Si O O O O O Si Si Si Si O O O Si O Si O O Si O Si O O O O O O O Si Si O O Si O Si Si O O Si O O O O O Si Hf Hf O Hf Hf O O O Hf O Hf O O O O O O O O O O O Hf Hf O O O O O O O O O O O Hf O O O Hf O Hf Hf O Hf O O Hf O Hf Hf O O Hf O O Hf O O Hf Hf O Hf O O O Hf O Hf O O Hf O Mg O Mg O Mg Ag O Ag Mg O Ag Ag O", "tags": "01001000000011111010000110011010001111010101011010101011001001100001111011121212221222222221112211222112122112121211121212221112211121211112122111111111111111", "positions_angstrom": [[1.001, 0.464, 6.144], [0.716, 9.409, 10.082], [0.733, 9.462, 5.518], [10.414, 1.648, 5.803], [2.686, 8.664, 11.64], [9.079, 9.995, 8.482], [3.467, 5.588, 7.357], [7.79, 6.24, 5.156], [2.524, 7.428, 5.531], [0.857, 7.606, 7.469], [3.625, 1.691, 6.608], [9.263, 5.832, 5.739], [8.459, 0.664, 12.092], [4.06, 9.419, 11.42], [5.392, 2.357, 12.782], [7.167, 4.107, 12.11], [6.974, 6.572, 11.67], [1.061, 4.887, 7.706], [0.884, 10.321, 12.696], [0.24, 6.236, 8.099], [2.949, 3.075, 7.095], [9.174, 3.035, 7.836], [0.988, 7.881, 5.867], [7.879, 5.221, 11.228], [2.863, 4.443, 11.178], [4.939, 6.402, 5.208], [7.831, 2.153, 5.778], [9.165, 1.73, 11.063], [0.171, 6.416, 9.682], [4.55, 7.909, 7.288], [4.865, 1.783, 10.151], [6.599, 3.22, 7.836], [0.977, 0.293, 7.75], [2.572, 4.368, 7.969], [6.421, 3.463, 13.388], [0.046, 10.478, 9.056], [0.265, 6.19, 11.287], [7.397, 8.961, 10.332], [10.41, 6.859, 5.147], [5.256, 8.38, 11.943], [3.802, 6.824, 6.323], [8.009, 2.34, 10.056], [9.294, 2.764, 6.212], [7.852, 4.827, 9.644], [5.089, 1.95, 5.94], [6.366, 7.832, 10.839], [2.851, 4.195, 9.552], [7.906, 3.385, 8.813], [4.077, 5.268, 11.743], [3.947, 0.714, 7.842], [3.995, 0.356, 12.187], [9.305, 6.053, 7.363], [10.313, 1.261, 9.994], [6.349, 5.993, 7.318], [2.952, 2.802, 11.781], [4.334, 1.886, 11.681], [7.565, 9.588, 8.812], [6.233, 4.165, 5.382], [0.405, 7.649, 12.005], [6.339, 5.727, 5.712], [6.504, 0.295, 8.586], [4.967, 0.55, 9.074], [1.09, 9.095, 11.645], [2.498, 0.951, 5.696], [7.126, 8.416, 7.793], [6.422, 2.822, 6.249], [9.533, 4.225, 5.487], [9.349, 5.57, 11.741], [5.616, 7.162, 9.588], [1.438, 5.118, 11.6], [4.464, 9.728, 9.887], [5.906, 7.376, 8.024], [2.98, 1.686, 16.737], [5.271, 10.072, 18.45], [0.178, 9.725, 19.226], [8.801, 7.021, 22.425], [5.405, 3.338, 18.34], [1.798, 8.275, 20.84], [0.102, 4.267, 19.3], [1.801, 0.3, 21.035], [3.55, 9.687, 21.324], [5.3, 8.275, 20.842], [0.844, 4.069, 15.549], [0.053, 5.871, 22.848], [3.55, 3.064, 22.795], [8.8, 5.548, 21.039], [0.05, 8.311, 22.797], [5.299, 3.024, 20.839], [7.046, 3.063, 22.794], [7.05, 8.313, 22.8], [3.552, 0.624, 22.849], [6.108, 10.445, 16.648], [8.808, 0.421, 15.519], [7.15, 2.512, 17.557], [3.551, 4.436, 21.324], [0.05, 9.686, 21.326], [0.246, 2.402, 14.606], [5.608, 4.626, 14.156], [0.051, 3.062, 22.793], [7.049, 0.624, 22.853], [1.801, 3.026, 20.839], [5.514, 8.064, 17.932], [4.469, 3.214, 16.528], [3.551, 5.873, 22.851], [3.75, 4.515, 19.195], [8.8, 8.275, 20.842], [5.302, 0.299, 21.034], [10.077, 6.729, 16.547], [0.165, 5.822, 14.912], [5.299, 5.55, 21.035], [2.847, 1.114, 14.853], [7.05, 9.686, 21.329], [0.991, 8.326, 16.497], [1.802, 7.02, 22.422], [8.845, 3.594, 18.515], [7.022, 4.441, 19.21], [9.042, 1.567, 13.835], [8.799, 0.299, 21.04], [9.474, 1.722, 18.228], [5.301, 1.771, 22.422], [8.197, 7.328, 16.617], [8.8, 1.771, 22.424], [5.3, 7.021, 22.424], [7.049, 5.874, 22.848], [9.674, 4.635, 16.972], [4.86, 6.542, 19.007], [7.151, 10.19, 19.073], [0.051, 0.623, 22.849], [1.802, 1.772, 22.422], [2.275, 5.395, 16.663], [0.508, 6.785, 18.412], [1.788, 5.167, 18.577], [7.049, 4.436, 21.324], [3.509, 9.473, 19.254], [0.051, 4.436, 21.323], [2.999, 6.932, 18.792], [4.718, 6.863, 14.932], [2.016, 0.158, 17.563], [7.939, 0.69, 17.259], [1.803, 5.55, 21.032], [1.692, 8.695, 18.49], [3.546, 8.314, 22.794], [8.8, 3.025, 20.84], [4.026, 4.921, 15.571], [7.497, 2.696, 14.292], [1.722, 1.814, 13.346], [5.336, 5.489, 17.342], [5.116, 6.264, 12.997], [2.598, 3.976, 14.553], [0.742, 1.125, 18.72], [0.826, 9.659, 14.806], [1.595, 2.986, 17.335], [8.42, 7.889, 18.735], [6.243, 7.124, 16.355], [4.48, 1.493, 18.329], [2.9, 7.887, 15.487], [4.929, 0.422, 14.907], [9.899, 2.642, 12.175]]}, "structure_after_r2SCAN": {"cell_angstrom": [10.5, 10.5, 28.0], "elements": "Si O O O O O O O O O Si Si O Si O O O O O Si O O Si Si Si O O Si O O O O O Si Si Si Si O O O Si O Si O O Si O Si O O O O O O O Si Si O O Si O Si Si O O Si O O O O O Si Hf Hf O Hf Hf O O O Hf O Hf O O O O O O O O O O O Hf Hf O O O O O O O O O O O Hf O O O Hf O Hf Hf O Hf O O Hf O Hf Hf O O Hf O O Hf O O Hf Hf O Hf O O O Hf O Hf O O Hf O Mg O Mg O Mg Ag O Ag Mg O Ag Ag O", "tags": "01001000000011111010000110011010001111010101011010101011001001100001111011121212221222222221112211222112122112121211121212221112211121211112122111111111111111", "positions_angstrom": [[1.001, 0.464, 6.144], [0.709, 9.289, 9.972], [0.733, 9.462, 5.518], [10.414, 1.648, 5.803], [2.674, 8.584, 11.539], [9.079, 9.995, 8.482], [3.467, 5.588, 7.357], [7.79, 6.24, 5.156], [2.524, 7.428, 5.531], [0.857, 7.606, 7.469], [3.625, 1.691, 6.608], [9.263, 5.832, 5.739], [8.412, 0.608, 11.947], [4.046, 9.351, 11.353], [5.316, 2.33, 12.741], [7.14, 4.043, 12.06], [6.97, 6.534, 11.657], [1.061, 4.887, 7.706], [0.8, 10.266, 12.494], [0.24, 6.236, 8.099], [2.949, 3.075, 7.095], [9.174, 3.035, 7.836], [0.988, 7.881, 5.867], [7.854, 5.173, 11.206], [2.815, 4.334, 11.146], [4.939, 6.402, 5.208], [7.831, 2.153, 5.778], [9.22, 1.676, 11.016], [0.141, 6.394, 9.675], [4.55, 7.909, 7.288], [4.86, 1.739, 10.139], [6.599, 3.22, 7.836], [0.977, 0.293, 7.75], [2.572, 4.368, 7.969], [6.38, 3.399, 13.333], [0.058, 10.426, 9.031], [0.241, 6.117, 11.268], [7.41, 8.93, 10.322], [10.41, 6.859, 5.147], [5.243, 8.332, 11.903], [3.802, 6.824, 6.323], [8.078, 2.359, 10.053], [9.294, 2.764, 6.212], [7.815, 4.828, 9.615], [5.089, 1.95, 5.94], [6.382, 7.803, 10.827], [2.849, 4.151, 9.527], [7.906, 3.385, 8.813], [4.044, 5.118, 11.724], [3.947, 0.714, 7.842], [3.978, 0.275, 12.124], [9.305, 6.053, 7.363], [10.374, 1.213, 9.964], [6.349, 5.993, 7.318], [2.879, 2.691, 11.662], [4.281, 1.817, 11.651], [7.565, 9.588, 8.812], [6.233, 4.165, 5.382], [0.401, 7.574, 11.972], [6.339, 5.727, 5.712], [6.504, 0.295, 8.586], [4.964, 0.522, 9.063], [1.073, 9.004, 11.54], [2.498, 0.951, 5.696], [7.126, 8.416, 7.793], [6.422, 2.822, 6.249], [9.533, 4.225, 5.487], [9.332, 5.479, 11.707], [5.627, 7.131, 9.583], [1.402, 5.032, 11.55], [4.475, 9.67, 9.83], [5.906, 7.376, 8.024], [2.589, 1.509, 16.401], [4.902, 9.804, 18.039], [-0.208, 9.442, 18.821], [8.427, 6.725, 22.011], [5.064, 3.084, 17.919], [1.423, 7.98, 20.426], [-0.276, 4.018, 18.903], [1.426, 0.005, 20.621], [3.176, 9.392, 20.91], [4.926, 7.98, 20.428], [0.554, 3.941, 15.211], [-0.321, 5.576, 22.434], [3.176, 2.769, 22.381], [8.426, 5.253, 20.625], [-0.324, 8.015, 22.383], [4.924, 2.729, 20.425], [6.672, 2.768, 22.381], [6.675, 8.018, 22.386], [3.177, 0.328, 22.435], [5.845, 10.126, 16.277], [8.551, 0.074, 15.274], [6.803, 2.202, 17.218], [3.176, 4.14, 20.91], [-0.324, 9.39, 20.913], [0.049, 2.1, 14.603], [5.584, 4.583, 14.085], [-0.323, 2.767, 22.379], [6.675, 0.328, 22.44], [1.426, 2.73, 20.425], [5.155, 7.799, 17.558], [4.128, 2.986, 16.112], [3.177, 5.578, 22.437], [3.396, 4.236, 18.794], [8.425, 7.98, 20.428], [4.928, 0.004, 20.621], [9.72, 6.531, 16.156], [-0.162, 5.649, 14.52], [4.925, 5.254, 20.622], [2.57, 0.947, 14.52], [6.676, 9.39, 20.915], [0.641, 8.098, 16.128], [1.428, 6.725, 22.008], [8.498, 3.354, 18.098], [6.67, 4.19, 18.794], [8.888, 1.343, 13.772], [8.425, 0.004, 20.626], [9.163, 1.489, 17.85], [4.927, 1.475, 22.008], [7.834, 7.1, 16.235], [8.426, 1.476, 22.01], [4.925, 6.725, 22.011], [6.674, 5.579, 22.435], [9.355, 4.431, 16.577], [4.501, 6.282, 18.634], [6.777, 9.905, 18.708], [-0.323, 0.328, 22.435], [1.427, 1.477, 22.008], [1.989, 5.217, 16.258], [0.165, 6.524, 18.008], [1.444, 4.882, 18.18], [6.674, 4.141, 20.91], [3.133, 9.215, 18.832], [-0.323, 4.141, 20.909], [2.653, 6.666, 18.415], [4.377, 6.701, 14.638], [1.62, -0.035, 17.186], [7.631, 0.388, 16.993], [1.429, 5.255, 20.618], [1.323, 8.41, 18.102], [3.172, 8.019, 22.38], [8.425, 2.729, 20.426], [3.717, 4.712, 15.187], [7.461, 2.614, 14.217], [1.418, 1.798, 13.053], [4.982, 5.226, 16.968], [5.091, 6.191, 12.855], [2.278, 3.768, 14.153], [0.394, 0.857, 18.436], [0.663, 9.699, 14.652], [1.313, 2.915, 17.05], [8.038, 7.559, 18.357], [5.903, 6.84, 16.01], [4.119, 1.237, 17.891], [2.562, 7.722, 15.13], [4.39, -0.117, 14.78], [10.011, 2.479, 12.175]]}, "run_times": ["melt and quench of 2 cells with the learned potential PET-MAD, 64 runs (158 atoms): 2,712 to 5,168 s each on 4 vCPUs (AMD EPYC, Intel Xeon).", "r²SCAN relaxation, 124 runs (158 atoms): 103 to 993 s each on 16 vCPUs (AMD EPYC, Intel Xeon).", "HSE06 single point, 3 runs (158 atoms): 887 to 1,082 s each on 16 vCPUs (Intel Xeon)."]}